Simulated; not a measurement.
{"title": "On LaF₃(0001), one La atom takes 3 dmae in exchange for the surface's halide", "sort": "ligand exchange", "process": "A model of a step in thermal atomic layer etching. Materials and reagents are varied systematically, so this pair needn't be a known or workable etch.", "surface": "LaF₃(0001). The reacting atom is one of the top La atoms, chosen for its low coordination. It starts with 9 F as neighbours, of which no F is terminal.", "notation": "Each energy is that of its equation's right side less the left, so it's negative where energy is released. What isn't in square brackets is a gas. dmae is 2-dimethylaminoethoxide.", "series": [{"series": "On fluorides and fluorinated surfaces, a metal atom takes 3 dmae in exchange for the surface's halide", "what_changes": "the surface", "here": "LaF₃(0001)"}, {"series": "On LaF₃(0001), one La atom takes 3 of an anionic ligand in exchange for the surface's halide", "what_changes": "the ligand", "here": "dmae"}, {"series": "On LaF₃(0001), one La atom takes one dmae after another", "what_changes": "their number", "here": 3}, {"series": "On fluorides and fluorinated surfaces, a metal atom takes as many dmae as its valence", "what_changes": "the surface", "here": "LaF₃(0001)"}], "method": {"slab": "The slab was cut from the crystal, at r²SCAN+rVV10's lattice, as a stoichiometric and nonpolar one whose ending the learned potential PET-MAD chose. Both its sides were relaxed in r²SCAN+rVV10 before its lowest atoms were held. For this record DFT relaxed all but the 24 held atoms of the slab's 108 (La₂₇F₈₁), in a periodic cell of 12.39 by 12.39 Å at 60° (1.33 nm²) that is 30 Å high.", "dft": "Plane-wave PAW DFT in our DFT code, with a cutoff of 570 eV (around which the plane waves fade out), the Γ point alone, Gaussian smearing of 0.02 eV and a dipole correction. Each gas is one molecule in a box, at the same cutoff. Structures were converged on r²SCAN+rVV10's own forces, to 0.03 eV/Å unless a doubt says otherwise, by our optimiser, in which a learned potential only chooses the next point. Each energy is then a single point with a search for lower electronic states, magnetic ones included. The values in HSE06-D3(BJ), rev-vdW-DF2, RPBE and ωB97M-V are such single points on r²SCAN+rVV10's structures, and not those methods' own minima or saddles. RPBE has no dispersion term, so can put a state that dispersion binds, as it does a large adsorbed molecule, far too high.", "search": "Each changed surface was searched with the potential PET-MAD-S 1.6, learned from r²SCAN without spin, with D3(BJ) added, in 480 relaxations from random starts, short hot dynamics, ligands placed anew and hops of anions. Only forms in which every ligand is whole and bonded to the reacting atom, and no other metal atom has moved by over 1.6 Å, were counted. Those counts include a deeper search, from new starts and with more moves of anions, for the surface with 2 dmae on its La atom and 2 F fewer, the surface with 3 dmae on its La atom and 3 F fewer and the surface without its La atom and 3 F. The vacancy was also searched without the limit on moves, which gained 0.1 eV at most. More starts were then made from these states' forms and their relatives' (with other ligands, or more or fewer, on this slab or a like one), and most were first relaxed and ranked with a second learned potential. Such a start led DFT to the given form of [the surface with 2 dmae on its La atom and 2 F fewer] and [the surface with 3 dmae on its La atom and 3 F fewer]. This record's counts and times leave out that ranking, and the starts that weren't kept. Molecules' shapes and spins were searched with the learned potential OrbMol-v2. DFT relaxed the lowest one or few of each, and its own lowest is given. A lower form may exist.", "crystal": "The bulk crystal is LaF₃ in the space group P-3c1, relaxed in r²SCAN+rVV10, with a 4×4×3 mesh of k-points."}, "known_errors": ["This sort missed our check against the temperatures at which chlorosilanes and TiCl₄ begin to etch fluoride powders, which tests only an order. Over 17 cases, the energy of an atom's whole removal from one flat face in r²SCAN+rVV10 put 28 of 38 like pairs (74%) in the measured order, where the mark was 75% and chance gives 50%. Those cases rest on seven slabs, and no other ligand or sort of surface was tested.", "A search with twice the effort and another seed led DFT to a form of one of the changed surfaces over 0.1 eV lower in 11 of 46 repeated cases (by up to 1.33 eV). Those repeats were made without any deeper search. On halides, slabs with 1.5 to 2.1 times the atoms changed 12 cases' energies by 0.076 eV on average (2.1% of their mean size), and by at most 0.22. VASP, on the same structures and where it found the same total moments, changed 26 cases' energies by 0.035 eV on average (1.3% of their mean size), and by at most 0.18. A finer k-mesh changed 24 cases' energies by 0.007 eV on average (0.2% of their mean size), and by at most 0.08.", "With two or more ligands on the atom, one search alone can miss a far lower form. ", "Molecules and crystals passed our check of the changes between like cases, against measured or tabulated enthalpies, which include the vibrations that these energies lack. r²SCAN+rVV10's mean errors, with their shares of the enthalpies' mean size, were 0.17 eV (5%) for 19 sublimations of halides, 0.10 eV (9%) for 13 gaseous dimers and adducts, 0.31 eV (33%) for 9 gas reactions that each exchange two to four F for Cl (half of it from InF₃ alone) and 0.33 eV (35%) for 4 reactions that form gaseous acetylacetonates. In the first two groups its values mostly lie above the enthalpies. On r²SCAN+rVV10's structures the four shares were 4, 8, 50 and 52% in HSE06-D3(BJ); 11, 10, 39 and 46% in rev-vdW-DF2; 43, 42, 41 and 53% in RPBE; 4, 5, 35 and 24% in ωB97M-V.", "Energies are electronic ones, extrapolated to no smearing, with no zero-point, thermal or entropy terms and no spin–orbit coupling. They hold for this slab and coverage, and the slab's size wasn't varied for this case.", "These are differences between minima. No barrier was calculated, nor any decomposition of the ligands, and each gas is the one written molecule, though some would condense or form larger ones."], "doubts": ["Some of these results are doubtful; see the notes after them."], "values": [{"quantity": "energy to take up the last ligand from its acid", "definition": "[the surface with 2 dmae on its La atom and 2 F fewer] + Hdmae → [the surface with 3 dmae on its La atom and 3 F fewer] + HF", "eV": {"r²SCAN+rVV10": 0.03, "HSE06-D3(BJ)": -0.1, "rev-vdW-DF2": 0.09, "RPBE": 1.27, "ωB97M-V": -0.07}, "agreement": "The 4 methods with dispersion disagree on the sign, and span 0.19 eV."}, {"quantity": "energy for the atom to leave with its ligands", "definition": "[the surface with 3 dmae on its La atom and 3 F fewer] → [the surface without its La atom and 3 F] + La(dmae)₃", "eV": {"r²SCAN+rVV10": 7.23, "HSE06-D3(BJ)": 7.08, "rev-vdW-DF2": 6.14, "RPBE": 1.72, "ωB97M-V": 7.63}, "agreement": "The 4 methods with dispersion agree on the sign, and span 1.49 eV, or 21% of r²SCAN+rVV10's value. RPBE, without dispersion, has the same sign as r²SCAN+rVV10."}, {"quantity": "energy for the atom to leave as its plain halide", "definition": "[the starting surface] → [the surface without its La atom and 3 F] + LaF₃", "eV": {"r²SCAN+rVV10": 6.3, "HSE06-D3(BJ)": 5.88, "rev-vdW-DF2": 5.32, "RPBE": 3.04, "ωB97M-V": 6.5}, "agreement": "The 4 methods with dispersion agree on the sign, and span 1.18 eV, or 19% of r²SCAN+rVV10's value. RPBE, without dispersion, has the same sign as r²SCAN+rVV10."}, {"quantity": "energy of the whole removal from this site", "definition": "[the starting surface] + 3 Hdmae → [the surface without its La atom and 3 F] + La(dmae)₃ + 3 HF", "eV": {"r²SCAN+rVV10": 6.87, "HSE06-D3(BJ)": 6.38, "rev-vdW-DF2": 5.94, "RPBE": 4.68, "ωB97M-V": 6.98}, "agreement": "The 4 methods with dispersion agree on the sign, and span 1.04 eV, or 15% of r²SCAN+rVV10's value. RPBE, without dispersion, has the same sign as r²SCAN+rVV10."}, {"quantity": "energy of the whole removal from the bulk crystal", "definition": "[one La atom's share of the bulk crystal] + 3 Hdmae → La(dmae)₃ + 3 HF", "eV": {"r²SCAN+rVV10": 5.14, "HSE06-D3(BJ)": 4.91, "rev-vdW-DF2": 4.55, "RPBE": 4.02, "ωB97M-V": 5.21}, "agreement": "The 4 methods with dispersion agree on the sign, and span 0.66 eV, or 13% of r²SCAN+rVV10's value. RPBE, without dispersion, has the same sign as r²SCAN+rVV10."}], "states": {"about": "All of these are r²SCAN+rVV10's, unless a key names another method. An atom's number is its place in the cell, and a bonded neighbour is any atom within about 1.3 times the sum of the covalent radii. A slab's gap and edges are those of the whole thin slab at its k-points, surface states and underside included, so they aren't the material's own. Where a molecule has no bound empty level, its LUMO is a state of its box. The dipole is the whole cell's, and is positive where its positive end is on top. Numbers differ from state to state. Positions are those of the reacting atom, its ligands and their bonded neighbours, or of the atoms around a vacancy, with the vacuum along +z.", "each": [{"state": "the starting surface", "formula": "La₂₇F₈₁", "bonded_neighbours_Å": {"La27": "9 F at 2.37 to 2.97"}, "bonds_that_tie_it_to_the_surface_Å": {"La27": [2.37, 2.41, 2.42, 2.43, 2.48, 2.49, 2.51, 2.59, 2.97]}, "bader_charges_e": {"La27": 2.39}, "gap_eV": {"r²SCAN+rVV10": 6.93, "HSE06-D3(BJ)": 9.03}, "band_edges_from_the_vacuum_eV": {"r²SCAN+rVV10": {"highest_filled": -8.97, "lowest_empty": -2.04}, "HSE06-D3(BJ)": {"highest_filled": -10.04, "lowest_empty": -1.01}}, "dipole_e_Å": 0.01, "positions_Å": "La27 4.07 2.27 14.47; F65 6.55 1.16 13.26; F75 4.26 2.13 12.07; F83 3.93 4.47 13.26; F84 1.91 1.52 13.26; F85 4.13 0.00 13.67; F86 2.06 3.58 15.10; F87 6.19 3.58 14.66; F98 5.65 0.96 15.67; F99 2.54 0.83 15.67"}, {"state": "the surface with 2 dmae on its La atom and 2 F fewer", "formula": "La₂₇C₈H₂₀N₂O₂F₇₉", "other_starts_relaxed_by_dft_lie_higher_by_eV": [0.15, 0.17, 0.29, 0.29], "bonded_neighbours_Å": {"La27": "F75 2.40, F97 2.42, F83 2.44, F85 2.46, F87 2.47, F86 2.49, F84 2.71, O107 2.50, O123 2.84"}, "bonds_that_tie_it_to_the_surface_Å": {"La27": [2.4, 2.42, 2.44, 2.46, 2.47, 2.49, 2.71]}, "ligands'_bonds_to_metal_atoms_Å": ["dmae: O107–La7 2.62, O107–La19 2.78, O107–La27 2.50, N110–La19 2.85", "dmae: O123–La5 2.65, O123–La22 2.52, O123–La27 2.84, N126–La5 2.82"], "rise_from_its_starting_place_Å": -0.02, "bader_charges_e": {"La27": 2.36, "O107": -1.25, "N110": -1.05, "O123": -1.25, "N126": -1.06, "sum over the ligands": -1.37}, "gap_eV": {"r²SCAN+rVV10": 5.02, "HSE06-D3(BJ)": 6.11}, "dipole_e_Å": 0.78}, {"state": "the surface with 3 dmae on its La atom and 3 F fewer", "formula": "La₂₇C₁₂H₃₀N₃O₃F₇₈", "other_starts_relaxed_by_dft_lie_higher_by_eV": [0.41, 0.44, 0.58, 0.58], "bonded_neighbours_Å": {"La27": "F75 2.41, F85 2.43, F83 2.45, F87 2.47, F86 2.51, F84 2.67, O106 2.46, O138 2.54, O122 2.87"}, "bonds_that_tie_it_to_the_surface_Å": {"La27": [2.41, 2.43, 2.45, 2.47, 2.51, 2.67]}, "ligands'_bonds_to_metal_atoms_Å": ["dmae: O106–La14 2.47, O106–La27 2.46, N109–La14 2.92", "dmae: O122–La5 2.64, O122–La22 2.51, O122–La27 2.87, N125–La5 2.84", "dmae: O138–La7 2.63, O138–La19 2.78, O138–La27 2.54, N141–La19 2.87"], "rise_from_its_starting_place_Å": 0.0, "bader_charges_e": {"La27": 2.35, "O106": -1.25, "N109": -1.05, "O122": -1.25, "N125": -1.05, "O138": -1.25, "N141": -1.05, "sum over the ligands": -2.1}, "gap_eV": {"r²SCAN+rVV10": 4.92, "HSE06-D3(BJ)": 5.76}, "band_edges_from_the_vacuum_eV": {"r²SCAN+rVV10": {"highest_filled": -5.66, "lowest_empty": -0.74}, "HSE06-D3(BJ)": {"highest_filled": -6.35, "lowest_empty": -0.59}}, "dipole_e_Å": 0.97, "positions_Å": "La5 2.17 5.95 14.53; La7 6.14 -1.11 14.42; La14 2.22 -1.12 14.58; La19 8.28 2.26 14.61; La22 6.22 5.97 14.44; La27 4.08 2.39 14.47; F75 4.27 2.12 12.08; F83 3.81 4.48 13.24; F84 1.87 1.43 13.30; F85 4.16 0.06 13.76; F86 1.94 3.56 15.06; F87 6.23 3.55 14.15; O106 2.64 0.95 15.86; C107 2.35 1.09 17.21; C108 2.47 -0.23 17.94; N109 1.54 -1.23 17.41; C110 1.87 -2.55 17.96; C111 0.17 -0.89 17.81; H112 3.03 1.80 17.71; H113 1.34 1.51 17.37; H114 2.31 -0.09 19.03; H115 3.48 -0.62 17.79; H116 1.82 -2.55 19.06; H117 2.89 -2.81 17.65; H118 1.18 -3.29 17.56; H119 -0.50 -1.69 17.52; H120 0.10 -0.75 18.91; H121 -0.16 0.03 17.33; O122 4.31 4.96 15.71; C123 4.42 5.02 17.11; C124 3.46 6.02 17.74; N125 2.05 5.79 17.36; C126 1.58 4.51 17.89; C127 1.21 6.86 17.92; H128 5.43 5.33 17.43; H129 4.27 4.02 17.56; H130 3.73 7.02 17.41; H131 3.57 5.98 18.84; H132 2.14 3.70 17.44; H133 0.53 4.39 17.62; H134 1.68 4.47 18.98; H135 1.57 7.82 17.57; H136 1.23 6.84 19.02; H137 0.18 6.71 17.58; O138 5.96 1.19 15.68; C139 5.92 0.97 17.07; C140 6.77 1.99 17.82; N141 8.19 1.94 17.46; C142 8.80 0.69 17.92; C143 8.89 3.06 18.10; H144 4.90 1.05 17.46; H145 6.25 -0.05 17.33; H146 6.40 2.99 17.58; H147 6.64 1.84 18.91; H148 8.67 0.57 19.01; H149 8.36 -0.17 17.41; H150 9.86 0.72 17.69; H151 8.88 2.96 19.19; H152 8.43 4.00 17.81; H153 9.93 3.07 17.75"}, {"state": "Hdmae", "formula": "C₄H₁₁NO", "bonded_neighbours_Å": {"H1": "O2 0.97"}, "bader_charges_e": {"H1": 0.57, "O2": -1.14, "N5": -1.05}}, {"state": "HF", "formula": "HF", "bonded_neighbours_Å": {"H1": "F2 0.92"}, "bader_charges_e": {"H1": 0.72, "F2": -0.72}}, {"state": "the surface without its La atom and 3 F", "formula": "La₂₆F₇₈", "other_starts_relaxed_by_dft_lie_higher_by_eV": [0.05, 0.15], "bonded_neighbours_Å": {"F82": "La15 2.37, La26 2.47, La14 2.67", "F73": "La25 2.37, La26 2.58, La24 2.66", "F81": "La5 2.45, La24 2.46, La22 2.61", "F94": "La7 2.43, La19 2.55, La25 2.61", "F84": "La19 2.33, La22 2.37", "F83": "La7 2.31, La14 2.42", "F95": "La14 2.32, La15 2.37", "La15": "8 F at 2.37 to 2.96"}, "gap_eV": {"r²SCAN+rVV10": 6.39, "HSE06-D3(BJ)": 8.53}, "dipole_e_Å": 0.2, "positions_Å": "La15 0.14 2.26 14.46; F73 4.30 2.24 11.92; F81 4.04 4.77 13.41; F82 2.01 1.29 13.35; F83 4.10 -0.75 15.29; F84 -5.83 3.83 15.07; F94 6.53 1.07 13.49; F95 1.17 0.60 15.81"}, {"state": "La(dmae)₃", "formula": "LaC₁₂H₃₀N₃O₃", "other_starts_relaxed_by_dft_lie_higher_by_eV": [0.08], "bonded_neighbours_Å": {"La1": "O18 2.26, O34 2.27, O2 2.27, N5 2.70, N37 2.79, N21 2.82"}, "bader_charges_e": {"La1": 2.12, "O2": -1.24, "N5": -1.08, "O18": -1.25, "N21": -1.07, "O34": -1.25, "N37": -1.07}, "homo_lumo_gap_eV": {"r²SCAN+rVV10": 4.52, "HSE06-D3(BJ)": 5.05}, "positions_Å": "La1 10.22 10.01 10.45; O2 8.48 10.69 9.16; C3 7.21 10.15 9.16; C4 7.17 8.84 9.96; N5 7.86 8.98 11.25; C6 7.19 9.94 12.12; C7 8.01 7.69 11.91; H8 6.47 10.85 9.58; H9 6.85 9.92 8.14; H10 6.13 8.49 10.10; H11 7.71 8.07 9.40; H12 7.16 10.92 11.64; H13 7.76 10.03 13.05; H14 6.16 9.63 12.36; H15 8.56 7.82 12.84; H16 8.57 7.02 11.27; H17 7.03 7.24 12.14; O18 10.63 10.86 12.50; C19 10.56 12.19 12.86; C20 10.07 13.05 11.69; N21 10.80 12.76 10.44; C22 10.21 13.53 9.34; C23 12.22 13.06 10.57; H24 9.86 12.37 13.69; H25 11.54 12.57 13.20; H26 10.14 14.13 11.93; H27 9.02 12.83 11.49; H28 10.26 14.61 9.53; H29 9.18 13.22 9.21; H30 10.75 13.32 8.42; H31 12.72 12.89 9.62; H32 12.40 14.11 10.87; H33 12.67 12.41 11.32; O34 10.89 7.87 10.08; C35 11.41 7.36 8.92; C36 11.35 8.39 7.79; N37 11.87 9.70 8.22; C38 13.28 9.62 8.60; C39 11.68 10.68 7.15; H40 10.87 6.46 8.56; H41 12.46 7.03 9.05; H42 10.31 8.54 7.50; H43 11.90 8.03 6.90; H44 13.39 8.96 9.45; H45 13.63 10.62 8.88; H46 13.90 9.25 7.78; H47 12.19 10.39 6.23; H48 10.61 10.79 6.95; H49 12.07 11.65 7.47"}, {"state": "LaF₃", "formula": "LaF₃", "bonded_neighbours_Å": {"La1": "F2 2.10, F3 2.10, F4 2.10"}, "bader_charges_e": {"La1": 2.24, "F4": -0.75}}]}, "notes_on_the_results": {"doubts": ["In the surface with 3 dmae on its La atom and 3 F fewer the ligands come within 2.5 Å of their periodic images, so its energy is that of a crowded layer."]}, "run_times": ["r²SCAN+rVV10 relaxation in our DFT code, with the learned potential PET-MAD choosing the steps, 17 runs (104 to 153 atoms): 36 to 325 s each on 16 vCPUs (AMD EPYC, AMD EPYC 9755, Intel Xeon).", "r²SCAN+rVV10 single point in our DFT code, with a search for lower electronic states, 17 runs (104 to 153 atoms): 54 to 294 s each on 16 vCPUs (AMD EPYC, AMD EPYC 9755, Intel Xeon, Intel Xeon 6975P-C, Intel Xeon Platinum 8259CL).", "search for low forms with the learned potential PET-MAD and D3(BJ), 9 runs (104 to 153 atoms): 1,548 to 4,863 s each on 16 vCPUs (AMD EPYC, Intel Xeon).", "search for low forms with the learned potential PET-MAD and D3(BJ) (108 atoms): 1,878 s on 32 vCPUs (AMD EPYC).", "rev-vdW-DF2 single point in our DFT code, with a search for lower electronic states, 5 runs (104 to 153 atoms): 42 to 155 s each on 16 vCPUs (AMD EPYC, AMD EPYC 9755).", "RPBE single point in our DFT code, with a search for lower electronic states, 5 runs (104 to 153 atoms): 34 to 118 s each on 16 vCPUs (AMD EPYC, AMD EPYC 9755).", "HSE06-D3(BJ) single point in our DFT code, with a search for lower electronic states, 4 runs (104 to 153 atoms): 15 to 24 s each on one H100.", "ωB97M-V single point in our DFT code, with a search for lower electronic states, 3 runs (104 to 108 atoms): 33 to 36 s each on one H200.", "ωB97M-V single point in our DFT code, with a search for lower electronic states, 2 runs (138 to 153 atoms): 40 s each on one H100.", "search for a molecule's low forms with the learned potential OrbMol-v2, 4 runs (2 to 49 atoms): 16 to 355 s each on 8 vCPUs (AMD EPYC).", "r²SCAN+rVV10 relaxation of a molecule in our DFT code, with the learned potential OrbMol-v2 choosing the steps, 5 runs (2 to 49 atoms): 12 to 133 s each on 16 vCPUs (AMD EPYC, Intel Xeon).", "r²SCAN+rVV10 single point of a molecule in our DFT code, with a search for lower electronic states, 3 runs (2 to 17 atoms): 30 to 51 s each on 8 vCPUs (AMD EPYC).", "rev-vdW-DF2 single point of a molecule in our DFT code, with a search for lower electronic states, 3 runs (2 to 17 atoms): 18 to 31 s each on 8 vCPUs (AMD EPYC).", "RPBE single point of a molecule in our DFT code, with a search for lower electronic states, 3 runs (2 to 17 atoms): 9 to 18 s each on 8 vCPUs (AMD EPYC).", "HSE06-D3(BJ) single point of a molecule in our DFT code, with a search for lower electronic states (17 atoms): 17 s on one H200.", "ωB97M-V single point of a molecule in our DFT code, with a search for lower electronic states (17 atoms): 19 s on one H200.", "HSE06-D3(BJ) single point of a molecule in our DFT code, with a search for lower electronic states, 2 runs (2 to 4 atoms): 19 to 27 s each on 8 vCPUs (AMD EPYC).", "ωB97M-V single point of a molecule in our DFT code, with a search for lower electronic states, 2 runs (2 to 4 atoms): 66 to 84 s each on 8 vCPUs (AMD EPYC).", "r²SCAN+rVV10 single point of a molecule in our DFT code, with a search for lower electronic states, 2 runs (49 atoms): 83 to 105 s each on 16 vCPUs (AMD EPYC).", "rev-vdW-DF2 single point of a molecule in our DFT code, with a search for lower electronic states (49 atoms): 72 s on 16 vCPUs (Intel Xeon).", "RPBE single point of a molecule in our DFT code, with a search for lower electronic states (49 atoms): 50 s on 16 vCPUs (AMD EPYC 9755).", "HSE06-D3(BJ) single point of a molecule in our DFT code, with a search for lower electronic states (49 atoms): 14 s on one H100.", "ωB97M-V single point of a molecule in our DFT code, with a search for lower electronic states (49 atoms): 38 s on one H100.", "HSE06-D3(BJ) single point in our DFT code, with a search for lower electronic states (104 atoms): 16 s on one H200.", "r²SCAN+rVV10 single point of the bulk crystal in our DFT code, with a search for lower electronic states (24 atoms): 11 s on 16 vCPUs (AMD EPYC).", "rev-vdW-DF2 single point of the bulk crystal in our DFT code, with a search for lower electronic states (24 atoms): 9 s on 16 vCPUs (AMD EPYC).", "RPBE single point of the bulk crystal in our DFT code, with a search for lower electronic states (24 atoms): 9 s on 16 vCPUs (AMD EPYC).", "HSE06-D3(BJ) single point of the bulk crystal in our DFT code, with a search for lower electronic states (24 atoms): 364 s on 16 vCPUs (AMD EPYC).", "ωB97M-V single point of the bulk crystal in our DFT code, with a search for lower electronic states (24 atoms): 36 s on one H200."]}